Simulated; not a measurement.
{"formula": "AgCd2InSe4", "space_group": "I-42m", "property": "point defect", "of": {"defect": "F on Se's site"}, "method": {"name": "r²SCAN+rVV10 supercell at one k-point, searched from several starting structures in PBEsol, corrected for its size, and set against HSE06's band edges", "program": "VASP 6.6.1, with our DFT code for the band edges and the permittivity, and pydefect 0.10.1 for the correction", "known_error": "Twenty donors' levels were 0.15 eV from measured ones on average, but the seven deeper than 0.1 eV were 0.4 off and the worst 1.4; formation energies were 0.5 eV off for Schottky and Frenkel pairs, nearly all in halides, and a like calculation of neutral oxygen vacancies was 0.8 eV off."}, "notes": ["Charges from +1 to −1 were calculated, in a supercell of 48 atoms whose images lie 11.4 Å apart. There, at one mean-value k-point, away from Γ, VASP relaxed eight defect structures with PBEsol, and then, with r²SCAN+rVV10, the best at each charge that the defect held. A relaxation stops, often at its first step in the second functional, once it is predicted to gain under 4 meV more in the first or 8 meV in the second, and that gain is counted. One that runs out of steps may have up to 50 meV left. The size correction (after Kumagai and Oba) uses a static permittivity of 10.4 to 10.6 by axis.", "F₂ is taken as no richer than at 1000 K and 1 bar, and all else is at 0 K.", "The remaining notes are on the crystal's structure and ground state.", "r²SCAN+rVV10 puts Cu's and Ag's filled d levels too high, so such a compound's gap is typically 0.6 to 1.1 eV too narrow, and can close."], "caution": "Some of these results are doubtful; see the notes after them.", "structure": {"cell": {"a": 6.115, "c": 11.978}, "sites": [["Ag", "2a", 0, 0, 0], ["Cd", "4d", 0, 0.5, 0.25], ["In", "2b", 0, 0, 0.5], ["Se", "8i", 0.2468, 0.2468, 0.3769]], "relaxed_in": "r²SCAN+rVV10", "starting_structure": "a calculated one from the Alexandria database"}, "values": {"host_band_gap_eV": 1.19, "stable_charges": [1, -1], "further_charges_may_be_stable": true, "transition_levels": [{"charges": "+1/-1", "above_valence_band_eV": 1.18, "below_conduction_band_eV": 0.02}], "formation_energy_with_fermi_level_at_valence_band_top_eV": {"+1": 0.66, "-1": 3.01}, "formation_energy_with_fermi_level_in_mid_gap_eV": 1.25, "growth_for_these_energies": {"favours_the_defect": "most", "chemical_potentials_from_elements_at_0_K_eV": {"F": -3.41, "Se": -0.45}, "in_equilibrium_with": ["elemental Ag", "solid CdSe from the Materials Project", "solid InF₃ from the Materials Project", "solid CdIn₂Se₄ from the Materials Project"]}}, "ground_state": {"method": "r²SCAN+rVV10", "program": "our DFT code", "energy_above_hull_meV_per_atom": 1, "magnetic_order": "none"}, "notes_on_the_results": {"notes": ["Aligned by the mean electrostatic potential, HSE06's valence-band top lies 0.32 eV below r²SCAN+rVV10's, and its conduction-band bottom 0.24 eV above r²SCAN+rVV10's, whose gap is 0.63 eV with the supercell's settings. Unless it is said below, a deep level stays put while those edges move, so its depth changes by that edge's shift.", "The level (+1/−1) takes more than one electron at once, but there the charge 0 lies 0.01 eV higher by a hydrogen-like estimate, so near that a negative U isn't shown.", "At a charge of +1, it has 1 In at 2.15 Å and 2 Cd at 2.50 to 2.56 Å, where Se had 1 In at 2.59 Å, 1 Ag at 2.64 Å and 2 Cd at 2.64 Å (of which 1 Ag is now 3.67 Å away), and lies 0.6 Å off the site. At a charge of −1, it has 2 Cd at 2.20 to 2.35 Å and 1 Ag at 2.56 Å, where Se had 1 In at 2.59 Å, 1 Ag at 2.64 Å and 2 Cd at 2.64 Å (of which 1 In is now 3.07 Å away), and lies 1.0 Å off the site, and one Cd atom has moved 0.8 Å towards the defect's site.", "These energies put the crystal 1 meV per atom above its competing phases of other formulas, which is within the functional's error, so it is taken as level with them, which narrows the chemical potentials' range or fixes them.", "The level (+1/−1) lies inside r²SCAN's own conduction band, and would leave the gap if it moved with that edge to HSE06's. The level (+1/−1) lies so near the conduction-band bottom that the charge −1 may not be stable. Only the nearest neighbours are listed, so longer bonds may be left out."]}, "run_times": {"this_property": ["Our DFT code, r²SCAN single point, 2 runs (8 atoms): 6 s (75 k-points) and 12 s (200 k-points) on 4 vCPUs (Intel Xeon 6975P-C).", "Our DFT code, r²SCAN single point with band energies, 3 runs (8 atoms): from 8 s (75 k-points, bands at 4 k-points) to 14 s (5×5×5 k-mesh, bands at 70 k-points) on 4 vCPUs, summing to 31 s.", "Our DFT code, HSE06 single point (8 atoms, 75 k-points): 36 s on 16 vCPUs (AMD EPYC).", "Our DFT code, r²SCAN DFPT Γ-point phonons, permittivity and Born charges with their ground state (8 atoms, 200 k-points, further k-points of its own for the field's response): 4.3 min on 4 vCPUs (Intel Xeon 6975P-C).", "pydefect, finite-size charge corrections, 8 runs: 2 s each on 4 vCPUs, summing to 16 s.", "Its runs, timed or not, include those on the perfect crystal, and any on an element, but not those behind its hull of competing phases."]}}